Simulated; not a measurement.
{"material": "amorphous Si₅₁Ca₃₉B₁₀ oxynitride with 18% N", "nominal_atomic_percent": {"B": 4.11, "Ca": 16.04, "N": 10.6, "O": 48.27, "Si": 20.98}, "how_its_cells_were_made": "The learned potential PET-MAD-S 1.6 cooled 6 melts of about 97 atoms (starting temperature 4100 to 4500 K) at 110 to 120 K/ps, with its pressure corrected to DFT's, to 45% of their starting temperature, and then to 300 K in a few ps. VASP, in r²SCAN+rVV10 without spin, then relaxed each glass's atoms and volume at 0 K. Springs kept the hot anions from pairing. So fast a quench leaves more disorder than a real glass has, and the composition may really crystallise or unmix.", "cell": "Number 5 of 6. One cell's values scatter about the glass's.", "atoms_in_the_cell": {"B": 4, "Ca": 16, "N": 10, "O": 47, "Si": 20}, "structure": {"method": "A learned potential's quench, last relaxed in r²SCAN+rVV10 by our DFT code.", "cubic_cell_side_angstrom": 10.938, "positions_angstrom": {"B": [[3.91, 7.76, 4.22], [8.22, 6.23, 3.43], [6.93, 10.57, 8.96], [5.77, 6.91, 2.72]], "Ca": [[8.8, 0.96, 6.86], [10.63, 5.13, 3.51], [6.01, 9.66, 2.46], [10.75, 3.41, 8.87], [10.58, 1.71, 1.14], [2.71, 10.54, 6.69], [10.46, 7.51, 1.21], [6.76, 6.25, 5.98], [2.73, 10.83, 3.07], [3.36, 7.05, 8.35], [6.81, 4.79, 1.41], [4.68, 0.07, 10.24], [5.8, 2.56, 7.48], [9.35, 8.44, 5.3], [4.85, 2.27, 2.58], [6.47, 7.54, 10.22]], "N": [[4.09, 1.51, 6.04], [4.43, 3.78, 4.28], [6.14, 9.45, 8.69], [6.44, 1.03, 9.13], [2.5, 10.92, 9.14], [1.62, 5.35, 7.81], [3.31, 6.49, 4.49], [9.34, 7.93, 10.0], [8.39, 10.63, 9.32], [1.57, 8.63, 10.76]], "O": [[1.97, 8.69, 7.94], [6.29, 7.54, 1.58], [7.13, 2.69, 2.41], [3.92, 4.01, 6.88], [8.35, 1.71, 0.32], [3.78, 4.54, 9.31], [9.78, 10.69, 5.27], [10.72, 0.13, 2.82], [1.96, 3.14, 5.44], [9.3, 5.2, 9.16], [2.41, 2.07, 2.18], [10.89, 10.01, 9.1], [7.73, 6.71, 8.22], [2.33, 4.14, 0.42], [5.12, 7.97, 3.68], [8.89, 6.32, 4.62], [10.65, 2.23, 4.44], [4.96, 3.66, 0.77], [0.73, 1.85, 10.26], [6.75, 1.07, 5.92], [3.78, 9.6, 1.33], [9.83, 10.04, 0.64], [8.75, 2.45, 8.79], [8.86, 5.91, 2.26], [6.82, 5.19, 10.13], [1.44, 0.19, 4.86], [3.51, 2.08, 10.3], [0.86, 7.06, 5.57], [0.9, 7.16, 3.0], [10.26, 6.86, 7.42], [7.09, 4.37, 7.46], [7.32, 8.62, 6.21], [2.31, 4.7, 2.93], [4.78, 5.85, 2.44], [4.18, 7.73, 10.39], [2.83, 8.71, 4.31], [5.97, 0.63, 1.14], [5.14, 7.47, 7.09], [5.0, 0.25, 3.84], [2.1, 2.72, 8.33], [6.83, 6.24, 3.54], [0.22, 3.67, 1.87], [9.31, 8.73, 2.92], [8.12, 0.14, 2.41], [5.0, 9.97, 6.21], [10.77, 2.2, 6.98], [10.85, 4.61, 5.84]], "Si": [[1.82, 7.32, 4.28], [0.51, 5.93, 6.73], [7.62, 5.09, 8.77], [9.45, 10.15, 2.25], [3.14, 8.55, 0.3], [2.78, 4.17, 8.04], [9.3, 6.84, 8.75], [3.75, 3.68, 10.72], [2.12, 1.55, 9.53], [5.96, 8.88, 7.08], [7.34, 1.36, 1.58], [1.51, 9.52, 9.27], [3.61, 3.03, 5.53], [8.0, 1.37, 9.67], [5.31, 0.5, 5.44], [1.83, 3.56, 1.87], [3.79, 5.13, 3.55], [10.89, 0.56, 4.46], [9.58, 9.6, 9.95], [0.4, 2.99, 5.75]]}}, "density": {"method": "The volume that VASP's r²SCAN+rVV10 gave after the learned potential's quench.", "known_error": "It was 4% from the measured density (root mean square) in 45 oxide glasses and dense films.", "g_per_cm3": 2.71}, "thermal_conductivity": {"method": "Calculated by the harmonic theory of Allen and Feldman, in r²SCAN+rVV10 without spin, by our plane-wave PAW DFT code. That relaxed the cell's atoms again at its volume, to 0.003 eV/Å, and found its force constants by perturbation theory, at 500 eV and Γ. They were interpolated to 4×4×4 wavevectors, with the long-ranged forces of the Born charges. A mode's diffusivity sums its couplings to the others by the heat flux, and we gave that sum's delta function a Gaussian's standard deviation of 1.4 meV, which is four spacings of the lower half of the modes. The modes have Bose–Einstein statistics, and the structure is frozen at every temperature. Anharmonicity, the long free paths of sound waves, any electrons' heat and a film's interfaces are left out.", "known_error": "It usually reads low, and it failed its check on films. For about 55 bulk oxide glasses at room temperature, it gave a median 0.8 of the measured value, and 0.65 to 1.1 for eight in ten. About a quarter of those were measured as diffusivities, which we multiplied by our own heat capacities. For 19 oxide and nitride films the median was 0.8 too, but that range was 0.5 to 1.6, and it predicted the changes between one laboratory's films no better than assuming none. In–Zn and In–Ga–Zn oxides read 0.45 to 0.75, and no oxide of Hf or Zr could be checked. Other temperatures are nearly unchecked, and the cold values can be much lower still, as Si₃N₄'s was at 100 K.", "at_300_k_w_per_m_k": 0.791, "along_x_y_and_z_at_300_k_w_per_m_k": [0.806, 0.757, 0.809], "by_temperature_w_per_m_k": {"100 K": 0.427, "150 K": 0.58, "200 K": 0.677, "250 K": 0.743, "300 K": 0.791, "400 K": 0.853, "500 K": 0.891, "600 K": 0.916}}, "dielectric_response": {"method": "Perturbation theory in r²SCAN+rVV10 by our DFT code, on a shifted 2×2×2 mesh, with the ions' part from the harmonic modes at Γ. One soft mode can dominate that part in a cell.", "known_error": "These weren't themselves checked against measurements. In 356 oxide cells both constants were a median 2% above those of a method in VASP, whose static constant erred by about 25% against measured oxides. That one was 1.6 to 1.8 times too high for five of nine films with much La or Zr, and only 0.4 to 0.6 of the four highest measured constants, those of Nb₂O₅, SrTa₂O₆, LaLuO₃ and a bismuth borate.", "electronic_dielectric_constant": 2.82, "static_dielectric_constant": 7.6, "mean_born_charges_e": {"B": 2.0, "Ca": 2.36, "N": -2.08, "O": -1.81, "Si": 3.01}}, "run_times": ["r²SCAN+rVV10 relaxation, perturbation theory with a field and Allen–Feldman sums in our DFT code (97 atoms): 357 s on 16 vCPUs (AMD EPYC)."]}